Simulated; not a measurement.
{"formula": "Sn2P2S6", "space_group": "Pc", "property": "the band gap as a Kohn–Sham gap plus an explicit derivative discontinuity", "method": {"name": "the GLLB-SC potential, starting from the crystal as relaxed in r²SCAN", "program": "GPAW 26.7.0", "run_in": "GLLB-SC", "in_general": "Kuisma and colleagues' potential (2010) models exact exchange, and jumps when an electron is added. It runs self-consistently on the ground state's structure, in any antiferromagnetic order, without spin–orbit coupling. Against measured gaps (Tran and Blaha's list, 2017), at measured cells, ours err by 0.35 eV without bias for 29 common s–p semiconductors. They average 0.8 eV too high for 19 wide-gap insulators, and 0.9 too low for four copper(I) compounds. GPAW gives the levels and the discontinuity, and our own scripts find the band edges. Any check in JDFTx uses pseudopotentials from an atomic solver of our own, since it can't read GPAW's files."}, "structure": {"cell": {"a": 6.601, "b": 7.577, "c": 11.885, "beta": 123.88}, "sites": [["Sn", "2a", 0, 0.1042, 0], ["Sn", "2a", 0.4599, 0.3623, 0.5175], ["P", "2a", 0.08, 0.3628, 0.6414], ["P", "2a", 0.3289, 0.1435, 0.7708], ["S", "2a", 0.101, 0.0527, 0.2494], ["S", "2a", 0.3121, 0.4507, 0.1524], ["S", "2a", 0.4889, 0.0681, 0.6723], ["S", "2a", 0.5569, 0.2309, 0.9612], ["S", "2a", 0.8575, 0.2513, 0.4562], ["S", "2a", 0.905, 0.4525, 0.726]], "relaxed_in": "r²SCAN", "starting_structure": "a measured one from the Crystallography Open Database"}, "values": {"band_gap_in_GLLB-SC_in_eV": 3.41, "excess_of_the_least_direct_gap_over_the_band_gap_in_GLLB-SC_in_eV": 0.09}, "notes_on_the_results": {"notes": ["Band gap in GLLB-SC, by GPAW, on the structure that r²SCAN gave: 3.41 eV, indirect, from a point near k = (0.07, 0.32, −0.07) to a point near k = (0.5, 0.21, −1). The least direct gap is 3.49 eV, at the zone-boundary point k = (0.5, 0, −1). Here k is in the reciprocal axes of the conventional cell.", "The Kohn–Sham levels lie 2.38 eV apart, and the derivative discontinuity raises the empty ones by 1.03 eV.", "Band gap in r²SCAN itself, by our DFT code in the ground state: 2.38 eV, indirect, from a point near k = (0.06, 0.29, −0.07) to a point near k = (0.5, 0.21, −1)."]}, "run_times": {"this_calculation": ["GPAW, GLLB-SC ground state and band-edge search (20 atoms, 24 k-points): 28 min on 16 vCPUs (Intel Xeon)."]}}